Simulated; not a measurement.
{"formula": "Na2CeSb2S6", "space_group": "C2/m", "property": "point defect", "of": {"defect": "Ce on Sb's site"}, "method": {"name": "r²SCAN+rVV10 supercell at one k-point, searched from several starting structures in PBEsol, corrected for its size, and set against HSE06's band edges", "program": "VASP 6.6.1, with our DFT code for the band edges and the permittivity, and pydefect 0.10.1 for the correction"}, "notes": ["Charges from +1 to −1 were calculated, in a supercell of 55 atoms whose images lie 11.4 Å apart. There, at one mean-value k-point, away from Γ, VASP relaxed eleven defect structures with PBEsol, and then, with r²SCAN+rVV10, the best at each charge that the defect held. A relaxation stops, often at its first step in the second functional, once it is predicted to gain under 4 meV more in the first or 8 meV in the second, and that gain is counted. One that runs out of steps may have up to 50 meV left. The size correction (after Kumagai and Oba) uses a static permittivity of 8 to 81 by axis.", "Only the nearest neighbours are listed, so longer bonds may be left out.", "The remaining notes are on the crystal's structure and ground state.", "r²SCAN leaves the 4f electron of trivalent Ce at the Fermi level, which can make an insulator a metal. A partly filled 4f shell has several states in r²SCAN, and a calculation can end in one that is up to 0.1 eV per atom above the lowest.", "Without spin–orbit coupling, a narrow gap in r²SCAN+rVV10 of a compound of Sb, Te, Hg or Tl can be too wide as well as too narrow."], "caution": "Some of these results are doubtful; see the notes after them.", "values": {"stable_charges": null, "transition_levels": null, "formation_energy_with_fermi_level_at_valence_band_top_eV": null, "formation_energy_with_fermi_level_in_mid_gap_eV": null}, "structure": {"cell": {"a": 6.912, "b": 11.99, "c": 6.978, "beta": 109.97}, "sites": [["Na", "4g", 0, 0.1684, 0], ["Ce", "2c", 0, 0, 0.5], ["Sb", "4h", 0, 0.3308, 0.5], ["S", "4i", 0.2452, 0, 0.2719], ["S", "8j", 0.2408, 0.17, 0.7259]], "relaxed_in": "r²SCAN+rVV10", "starting_structure": "a calculated one from the Alexandria database"}, "ground_state": {"method": "r²SCAN+rVV10", "program": "our DFT code", "energy_above_hull_meV_per_atom": 65, "magnetic_order": "none"}, "notes_on_the_results": {"notes": ["The band edges are HSE06's, by our DFT code, 1.5 eV apart. Aligned by the mean electrostatic potential, HSE06's valence-band top lies 0.17 eV below r²SCAN+rVV10's, and its conduction-band bottom 0.67 eV above r²SCAN+rVV10's, whose gap is 0.63 eV with the supercell's settings. These values leave out spin–orbit coupling, which narrows the ground state's gap by 0.10 eV. Unless it is said below, a deep level stays put while those edges move, so its depth changes by that edge's shift.", "The defect's levels aren't settled, since at a charge of 0 and −1 a run didn't finish or didn't settle.", "The study goes on without counting those runs of the defect, so none of the numbers below is settled. That leaves no calculated state at a charge of −1, though one there may be stable. It may lie far lower, so any formation energy below may be far too high, and any charge beyond those that were calculated is a guess. As the Fermi level rises through the gap, the defect's charge goes from +1 to 0. (+1/0) lies 0.85 eV above the valence-band top and 0.62 eV below the conduction-band bottom: its electron traps itself on a single Ce (one with 6 S neighbours). That comes from the closed shell's own orbital, counted from the band edge, which avoids the self-interaction that spreads such a carrier. This level moves with that edge, so HSE06's shift is no part of its depth.", "At a charge of +1, it has 6 S at 2.72 to 2.77 Å, where Sb had 6 S at 2.68 to 2.80 Å. At a charge of 0 the defect has the trapped electron. 99% of its orbital is on one Ce. The Ce's 6 bonds to S, of 2.72 to 2.77 Å, lengthen by 0.05 Å.", "Formation energy, not settled: 0.29 eV with the Fermi level in mid-gap (−0.44 eV at the valence-band top and 0.41 eV at the conduction-band bottom), under the conditions of growth that favour the defect most, with chemical potentials, counted from the elements at 0 K, of −6.09 eV for Ce and −0.89 eV for Sb, in equilibrium with solid CeS₂ from the Materials Project, solid NaSbS₂ from the Materials Project, solid Ce₃S₅ (structure by analogy) and solid Na₂CeS₃ (structure by analogy). Under the conditions that favour it least, it costs 0.19 eV more. Where the energy is below zero, the defect would form until it had moved the Fermi level. These energies put the crystal 65 meV per atom above its competing phases of other formulas, so it is taken as level with them, which narrows the chemical potentials' range or fixes them.", "At a charge of 0 the defect can capture a hole from the valence-band top, which frees 0.85 eV. Its luminescence isn't settled, since its levels aren't, so these numbers are only for information. The atoms then move, by 1.3 amu^½ Å in mass-weighted distance, and give 0.26 eV to phonons, so the emission peaks at 0.60 eV. Of that relaxation, 0.14 eV is the correction for the cell's size, mostly for the ions' polarisation beyond it. The motion and its forces are only those within the cell. By the forces that set off that motion, the phonons' mean energy is 32 meV, and so the Huang–Rhys factor is 8.1. That makes the band 0.21 eV wide at half its height in the cold, and 0.29 eV at 300 K. The two states' parabolas cross 0.34 eV up, which is the classical barrier to capture without light. Any error in HSE06's gap passes into these energies.", "At a charge of 0 and −1 at least one starting structure didn't settle, or rearranged the whole cell, and is left out. Where Ce has a partly filled d or f shell, its levels are less sure, since r²SCAN misplaces such a shell. Much of the conduction-band bottom lies on Ce, whose 4f levels r²SCAN+rVV10 misplaces, so the defect's levels are less sure than usual. Not every starting structure settled in the search for a distortion that traps an electron at a charge of +1, so a lower state at a charge of 0 may have been missed.", "The remaining notes are on the crystal's structure and ground state.", "Its Ce comes out tetravalent, with no moment, which is doubtful in a compound without N, O, F or Cl: in our tests Ce was trivalent in all 30 such compounds that had a gap and a measured structure, though most of their formulas ask for that. So the real crystal, if it exists, may have moments on Ce, and then a narrower gap or none, whatever the method's usual error."], "on_the_method": {"known_error": "This sort of defect wasn't checked systematically, but donors' levels deeper than 0.1 eV were 0.4 eV from measured ones on average, and anion vacancies' 0.6 eV; formation energies were 0.5 eV off for Schottky and Frenkel pairs, nearly all in halides, and a like calculation of neutral oxygen vacancies was 0.8 eV off."}}, "run_times": {"this_property": ["Our DFT code, r²SCAN single point, 2 runs (11 atoms): 11 s (36 k-points) and 69 s (160 k-points) on 4 vCPUs (Intel Xeon).", "Our DFT code, r²SCAN single point with band energies (11 atoms, 100 k-points, bands at 150 k-points): 18 s on 16 vCPUs (Intel Xeon).", "Our DFT code, r²SCAN single point with band energies, 2 runs (11 atoms): 17 s (80 k-points, bands at 4 k-points) and 19 s (100 k-points, bands at 20 k-points) on 4 vCPUs (Intel Xeon).", "Our DFT code, HSE06 single point (11 atoms, 4×4×4 k-mesh): 2.4 min on 16 vCPUs (Intel Xeon).", "Our DFT code, r²SCAN DFPT Γ-point phonons, permittivity and Born charges with their ground state (11 atoms, 160 k-points, 640-point k-mesh for the field's response in a reduced basis, 1,920-point k-mesh for the sum of the electric susceptibility): 36 min on 16 vCPUs (Intel Xeon).", "pydefect, finite-size charge corrections, 16 runs: 2 to 3 s each on 4 vCPUs, summing to 38 s.", "Its runs, timed or not, include those on the perfect crystal, and any on an element, but not those behind its hull of competing phases."]}}